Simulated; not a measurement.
{"formula": "YBi", "space_group": "Fm-3m", "property": "phonon-limited electrical resistivity", "method": {"name": "Harmonic phonons and their coupling to the electrons by linear response in PBEsol, with spin–orbit coupling, and then the Boltzmann equation, whose result our own script scales to the converged plasma energy", "program": "dft", "known_error": "In our tests on 16 heavy metals it gave 0.6 to 1.3 times the measured resistivities, and typically 0.85 times."}, "notes": ["The mesh of phonons stands for a supercell 13 Å wide. The electrons' smearing of 0.4 eV, with which the phonons were calculated, can hide a weak charge-density wave. For the sums over the Fermi surface, the phonons and their coupling were interpolated onto a much denser mesh.", "In our tests on 19 superconductors, which were without spin–orbit coupling, λ in PBEsol missed the value inferred from experiment by a factor of 1.4 on average.", "It's in PBEsol since the DFT code's linear response in r²SCAN doesn't take spin–orbit coupling."], "caution": "Some of these results are doubtful; see the notes after them.", "values": {"resistivity_300K_microohm_cm": 24, "resistivity_rise_300K_percent_per_K": 0.35, "resistivity_77K_microohm_cm": 4.5, "resistivity_of_8nm_wire_along_best_of_three_axes_300K_microohm_cm": null, "current_weighted_mean_free_path_300K_nm": 20, "drude_lifetime_300K_fs": 28, "electronic_thermal_conductivity_by_wiedemann_franz_300K_W_per_m_K": 30, "plasma_energy_eV": 2.7, "root_mean_square_fermi_speed_1e6_m_per_s": 0.67, "states_of_both_spins_at_fermi_level_per_eV_per_atom": 0.19, "electron_phonon_coupling_lambda": 0.14, "transport_electron_phonon_coupling": 0.15, "phonon_energy_below_which_half_of_the_transport_coupling_lies_meV": 17, "phonon_energy_below_which_half_of_the_resistivity_at_77K_lies_meV": 11}, "measured": ["The measured resistivity is 20 μΩ cm, at 300 K, by a four-probe method, on a single crystal (Pavlosiuk et al., arXiv:1712.08433, 2017).", "A measured resistivity includes scattering by defects, and in a magnet by spins.", "Measured: resistivity 20 μΩ cm (single crystal, 300 K, four-probe)."], "structure": {"cell": {"a": 6.293}, "sites": [["Y", "4a", 0, 0, 0], ["Bi", "4b", 0.5, 0.5, 0.5]], "relaxed_in": "r²SCAN+rVV10", "starting_structure": "a calculated one from the Materials Project"}, "ground_state": {"method": "r²SCAN+rVV10", "program": "dft", "energy_above_hull_meV_per_atom": 0, "magnetic_order": "none"}, "notes_on_the_results": {"notes": ["The values aren't for the structure given, but for the one to which it relaxes again in PBEsol without dispersion forces or spin–orbit coupling, where its volume is 2.6% smaller.", "In μΩ cm, the resistivity is 1207 times the transport coupling, λ_tr, over the square of the plasma energy in eV, times 0.97 for how fully 300 K excites the phonons, and times 0.99 for the rest: the current favours the states that scatter least, and the bands change within kT of the Fermi level. The rise with temperature and the value at 77 K are by Ziman's formula, which at 77 K lay 10 to 80% above the full Boltzmann equation in our tests.", "A square wire 8 nm wide along an edge of the cubic cell would have 64.5 μΩ cm, if its walls scatter every electron diffusely. That isn't converged, so it isn't among the values.", "The mean free path isn't scaled to the converged plasma energy, and its convergence with the mesh for the Fermi surface wasn't checked. With an eighth of the points on the mesh for the Fermi surface, the resistivity comes out 2% lower, and the wire's differs by 32%. The full mesh's density of states is within 3% of the converged one. The phonons' own mesh wasn't refined. The phonons were calculated directly at none of the wavevectors that would double the primitive cell, so an instability there could be missed.", "The remaining notes are on the crystal's structure and ground state.", "Spin–orbit coupling takes the ground state's density of states at the Fermi level from 0.11 to 0.15 per eV per atom."]}, "run_times": {"this_property": ["PBEsol single point (2 atoms, 5×5×5 k-mesh): 4 s on 4 vCPUs (AMD EPYC).", "PBEsol relaxation, 2 runs (2 atoms): 7 s (11×11×11 k-mesh, 4 steps) and 8 s (15×15×15 k-mesh, 3 steps) on 4 vCPUs (AMD EPYC).", "PBEsol+SOC DFPT electron–phonon coupling with its ground state, Boltzmann resistivity and Eliashberg equations (2 atoms, 9×9×9 k-mesh, 3×3×3 q-mesh, 22×22×22 fine k- and q-mesh): 6.3 min on 16 vCPUs (AMD EPYC).", "Together these used 1.7 vCPU-hours."]}}